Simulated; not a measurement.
{"formula": "C20H16Br2CuN8S2", "space_group": "P-1", "property": "effective masses", "method": {"name": "r²SCAN+rVV10 without spin–orbit coupling or phonons, as the bare bands' conductivity masses, averaged over each edge's carriers at 300 K", "program": "The DFT code and BoltzTraP2 26.3.1"}, "notes": ["A carrier's mass is the harmonic mean over directions.", "The distance to the next band is the least at one k-point, among the states within 0.1 eV of the edge.", "A density-of-states mass is that of one band with both spins which would hold as many carriers.", "The moments are held in their order, which a real crystal may have lost at 300 K. Another order, even of nearly the same energy, can halve or double a heavy mass.", "Values are capped at 50 mₑ. A heavier mass is only rough, and the interpolation's noise can make it far too light.", "Coordinates of k are in the reciprocal axes of the conventional cell.", "The remaining notes are on the crystal's structure and ground state.", "r²SCAN binds monovalent Cu in halides too weakly against divalent Cu and the metal, by 0.3 to 0.5 eV for each Cu atom in our tests against measurement. So it makes the real CuCl, CuBr and CuI unstable, and halides with less Cu too stable.", "Without a U, the gap in r²SCAN+rVV10 of a compound with moments on an open d shell can be several times too narrow.", "r²SCAN+rVV10 can choose the wrong magnetic order, or give one to a crystal that really has none."], "caution": "Some of these results are doubtful; see the notes after them.", "structure": {"cell": {"a": 6.627, "b": 8.34, "c": 11.255, "alpha": 98.4, "beta": 105.22, "gamma": 108.41}, "sites": [["Cu", "1a", 0, 0, 0], ["C", "2i", 0.0242, 0.8028, 0.2008], ["C", "2i", 0.0183, 0.4481, 0.7123], ["C", "2i", 0.0706, 0.6253, 0.692], ["C", "2i", 0.1953, 0.0112, 0.3771], ["C", "2i", 0.2972, 0.1062, 0.51], ["C", "2i", 0.3208, 0.0201, 0.6078], ["C", "2i", 0.373, 0.2887, 0.5405], ["C", "2i", 0.4166, 0.1154, 0.7339], ["C", "2i", 0.4687, 0.383, 0.6666], ["C", "2i", 0.4901, 0.2968, 0.7636], ["N", "2i", 0.066, 0.9537, 0.1695], ["N", "2i", 0.0815, 0.6922, 0.38], ["N", "2i", 0.1041, 0.8331, 0.3295], ["N", "2i", 0.1728, 0.0831, 0.2799], ["H", "2i", 0.0239, 0.3078, 0.2682], ["H", "2i", 0.0263, 0.617, 0.5904], ["H", "2i", 0.2501, 0.7029, 0.7391], ["H", "2i", 0.2651, 0.8794, 0.5844], ["H", "2i", 0.3547, 0.3544, 0.4645], ["H", "2i", 0.4339, 0.0485, 0.8096], ["H", "2i", 0.4387, 0.6289, 0.138], ["H", "2i", 0.4738, 0.4755, 0.309], ["S", "2i", 0.0975, 0.4171, 0.867], ["Br", "2i", 0.366, 0.2284, 0.0636]], "relaxed_in": "r²SCAN+rVV10", "starting_structure": "a measured one from the Crystallography Open Database"}, "values": {"electron_mass_mₑ": 9.5, "electron_masses_by_direction_mₑ": {"along [110]": 3.2, "at 4° from the normal to the ab plane": "over 50", "at 14° from [1−10]": "over 50"}, "electron_density_of_states_mass_mₑ": 7.0, "effective_density_of_conduction_states_at_300_K_per_cm3": 4.6e+20, "conduction_bottom_at": "zone-boundary point k = (−0.5, 0.5, 0.5)", "distance_to_the_next_conduction_band_of_its_spin_eV": 1.52, "distance_to_the_conduction_bottom_of_the_other_spin_eV": 1.62, "hole_mass_mₑ": 24, "hole_masses_by_direction_mₑ": {"at 6° from [110]": 9.1, "at 18° from [1−11]": "over 50", "at 4° from [1−1−1]": "over 50"}, "hole_density_of_states_mass_mₑ": 8.3, "effective_density_of_valence_states_at_300_K_per_cm3": 6e+20, "valence_top_at": "zone-boundary point k = (0, 0.5, −0.5)", "distance_to_the_next_valence_band_of_its_spin_eV": 0.37, "distance_to_the_valence_top_of_the_other_spin_eV": 0.35}, "ground_state": {"method": "r²SCAN+rVV10", "program": "dft", "energy_above_hull_meV_per_atom": 296, "magnetic_order": "ferromagnetic", "kind_of_order_is_decided_in_this_method": false}, "notes_on_the_results": {"notes": ["Electrons, whose edge lies at the zone-boundary point k = (−0.5, 0.5, 0.5): 3.21 mₑ along [110], 350 at 4° from the normal to the ab plane and 890 at 14° from [1−10], with a harmonic mean of 9.50. Their density-of-states mass, that of one band with both spins which would hold as many carriers as all their valleys do, is 6.96 mₑ. At the edge's own wavevector, the next band of its spin lies 1.70 eV higher. Among the states within 0.1 eV of the edge, that vertical distance falls to about 1.52 eV. The other spin's edge lies about 1.62 eV higher.", "Holes, whose edge lies at the zone-boundary point k = (0, 0.5, −0.5): 9.08 mₑ at 6° from [110], 110 at 18° from [1−11] and 220 at 4° from [1−1−1], with a harmonic mean of 24.3. Their density-of-states mass, that of one band with both spins which would hold as many carriers as all their valleys do, is 8.30 mₑ. At the edge's own wavevector, the next band of its spin lies 0.41 eV lower. Among the states within 0.1 eV of the edge, that vertical distance falls to about 0.37 eV. The other spin's edge lies about 0.35 eV lower.", "HSE06 puts the valence top near k = (0, 0.33, 0), so the holes' masses may differ from these.", "The gap of these bands, 1.30 eV, is well under HSE06's, 2.84, but HSE06 can overstate the gaps of such compounds, so either may be the nearer.", "The remaining notes are on the crystal's structure and ground state.", "Its volume ends 5% smaller than in the measured structure from which it began. The calculation leaves out thermal and zero-point expansion.", "The magnetic order is undecided, since the lowest states are too close to rank with confidence.", "The gap depends on the order: in r²SCAN+rVV10 and on the same k-points, another state, with opposed spins and no net moment, has a gap that is 0.06 eV wider."], "on_the_method": {"known_error": "We have no test on magnets or on crystals of molecules or on bands as narrow as its electrons' and holes', whose masses depend strongly on the functional, and whose real carriers often hop as small polarons."}}, "run_times": {"this_property": ["r²SCAN+rVV10 single point with band energies, 4 runs (49 atoms, 90 k-points, spin-polarised): from 93 s (bands at 58 k-points) to 4.5 min (bands at 320 k-points) on 16 vCPUs, summing to 9.9 min.", "BoltzTraP2, band interpolation and Boltzmann transport (49 atoms, 5 bands, 320 irreducible k-points): 3 s on 4 vCPUs (AMD EPYC).", "Together these used 2.7 vCPU-hours."]}}